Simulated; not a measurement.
{"formula": "Cs3ZnH5", "space_group": "I4/mcm", "property": "point defect", "of": {"defect": "Zn vacancy"}, "method": {"name": "HSE06 supercell at one k-point, with the atoms held where r²SCAN left them after a search in PBEsol, and corrected for its size", "program": "VASP 6.6.1, with our DFT code for the band gap and the permittivities, and pydefect 0.10.1 for the correction"}, "notes": ["Charges from +4 to −2 were calculated, in a supercell of 72 atoms whose images lie 11.7 Å apart. There, at one mean-value k-point, away from Γ, VASP relaxed 39 defect structures with PBEsol, and then, with r²SCAN, the best at each charge that the defect held. A relaxation stops, often at its first step in the second functional, once it is predicted to gain under 4 meV more in the first or 8 meV in the second, and that gain is counted. One that runs out of steps may have up to 50 meV left. The size correction (after Kumagai and Oba) uses a static permittivity of 8.0 to 8.6 by axis.", "VASP then ran HSE06 on six of the defect's structures and on the perfect cell, with the atoms held. Those are the states that were stable in r²SCAN or might become so, and the hybrid hasn't tested any other charge. The valence-band top is the perfect cell's highest level, moved by r²SCAN's step from its k-point to the true top, and the gap of 3.7 eV is HSE06's by our DFT code.", "Only the nearest neighbours are listed, so longer bonds may be left out.", "The remaining notes are on the crystal's structure and ground state.", "The gap in r²SCAN is typically 20 to 30% too narrow, by our tests."], "caution": "Some of these results are doubtful; see the notes after them.", "structure": {"cell": {"a": 8.246, "c": 12.206}, "sites": [["Cs", "4a", 0, 0, 0.25], ["Cs", "8h", 0.1781, 0.6781, 0], ["Zn", "4b", 0, 0.5, 0.25], ["H", "4c", 0, 0, 0], ["H", "16l", 0.1149, 0.6149, 0.3297]], "relaxed_in": "r²SCAN", "starting_structure": "a calculated one from the Materials Project"}, "values": {"host_band_gap_eV": 3.71, "stable_charges": [2, 0, -2], "transition_levels": [{"charges": "+2/0", "above_valence_band_eV": 1.69, "below_conduction_band_eV": 2.02}, {"charges": "0/-2", "above_valence_band_eV": 2.82, "below_conduction_band_eV": 0.89}]}, "ground_state": {"method": "r²SCAN", "program": "our DFT code", "energy_above_hull_meV_per_atom": 0, "magnetic_order": "none"}, "notes_on_the_results": {"notes": ["As the Fermi level rises through the gap, the defect's charge goes from +2 to 0, then −2. (+2/0) lies 1.69 eV above the valence-band top and 2.02 eV below the conduction-band bottom. It takes more than one electron at once (negative U), and there the charge +1 lies 0.12 eV higher. (0/−2) lies 2.82 eV above the valence-band top and 0.89 eV below the conduction-band bottom. It takes more than one electron at once (negative U), and there the charge −1 lies 0.67 eV higher.", "Counting from the valence-band top, the study from r²SCAN's energies, in the same gap, has (+2/0) at 1.63 eV; (0/−2) at 2.82 eV.", "At a charge of −2, its 4 nearest H (at first 1.66 Å away) move about 0.55 Å outwards. At a charge of 0, one H atom nearby moves 2.4 Å, into the empty site, and then has 1 H at 0.78 Å. At a charge of +2, one H atom nearby moves 3.0 Å, into the empty site, and then has 1 H at 0.80 Å, while 2 other H atoms move 2.0 to 2.4 Å, and 4 atoms have between them formed 2 H–H bonds of 0.78 Å.", "At a charge of +1, HSE06 leaves a force of 0.8 eV/Å, net of any in the perfect cell, on an atom of a localised state that misses being stable by 0.12 eV, so that state might gain up to some tenths of an eV by relaxing.", "At a charge of 0 or above, the vacancy's holes can bond the anions around it in many ways. So further starting structures brought those anions together, or moved one towards the empty site. The most promising new structures, if any, were also relaxed in r²SCAN, and count where it finds them clearly lower. A still lower one isn't ruled out. Not every starting structure settled in the search for a distortion that traps a hole at a charge of −2, so a lower state at a charge of −1 may have been missed.", "HSE06 often makes so wide a gap too narrow, by a few tenths of an eV or, in the widest, by over 2 eV, so levels may lie further from one edge or both than is given, and one just inside the true gap may be missed."], "on_the_method": {"known_error": "This sort of defect wasn't checked systematically, but donors' levels deeper than 0.1 eV were 0.3 eV from measured ones on average, and anion vacancies' 0.5 eV."}}, "run_times": {"this_property": ["Our DFT code, r²SCAN single point (18 atoms, 3×3×3 k-mesh): 7 s on 4 vCPUs (AMD EPYC).", "Our DFT code, HSE06 single point (18 atoms, 16 k-points): 36 s on 16 vCPUs (AMD EPYC).", "Our DFT code, r²SCAN single point with band energies (18 atoms, 75 k-points, bands at 4 k-points): 10 s on 4 vCPUs (AMD EPYC).", "Our DFT code, r²SCAN DFPT Γ-point phonons, permittivity and Born charges with their ground state (18 atoms, 3×3×3 k-mesh, further k-points of its own for the field's response): 28 s on 16 vCPUs (AMD EPYC).", "pydefect, finite-size charge corrections, 56 runs: 2 to 8 s each on 4 vCPUs, summing to 2.8 min.", "Its runs, timed or not, include those on the perfect crystal, and the semilocal search for the defect's structures."]}}